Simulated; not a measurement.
{"formula": "Ce2WN4", "space_group": "I4/mmm", "property": "magnetic ground state among collinear orders", "method": {"name": "r²SCAN", "program": "dft", "known_error": "On compounds of Ce, Yb and the actinides in our tests, it told rightly whether a magnet has a net moment or is an antiferromagnet in 29 of 41, and gave moments to 30 of 43 that have no magnetic order. Its competing phases and elements may have used any of our builds. Put on one zero, their energies agreed within 0.13 meV per atom in nine of ten, but about one magnetic run in fifty ended in another state."}, "notes": ["The moments are spins alone, and a site's is that within a sphere whose radius is about 0.4 of its atom's shortest bond.", "The values with spin–orbit coupling rest on a further run, with no atom moved and the spins started along c. All the others leave it out.", "r²SCAN leaves the 4f electron of trivalent Ce at the Fermi level, which can make an insulator a metal. A partly filled 4f shell has several states in r²SCAN, and a calculation can end in one that is up to 0.1 eV per atom above the lowest.", "r²SCAN can give a metal moments that are too large, or that the real one lacks, and can choose the wrong order.", "The moment on Ce is the spin alone, without the orbital moment, which opposes the spin and is usually larger."], "caution": "Some of these results are doubtful; see the notes after them.", "structure": {"cell": {"a": 3.942, "c": 12.341}, "sites": [["Ce", "4e", 0, 0, 0.3544], ["W", "2a", 0, 0, 0], ["N", "4c", 0, 0.5, 0], ["N", "4e", 0, 0, 0.1707]], "relaxed_in": "r²SCAN", "starting_structure": "a calculated one from the Alexandria database"}, "values": {"magnetic_order": "antiferromagnetic", "kind_of_order_is_decided_in_this_method": true, "net_moment_μB_per_formula_unit": 0.0, "site_moments_μB": {"Ce": [0.6, -0.6]}, "with_spin_orbit": {"sizes_of_spin_moments_μB": {"Ce": 0.57}}, "without_it_on_the_same_k_points": {"sizes_of_spin_moments_μB": {"Ce": 0.59}}, "list_of_orders": [{"order": "the ground state's order (spins opposed in all of the Ce–Ce pairs at 3.59 Å, half at 3.80 Å, none at 5.34 Å and none at 5.58 Å)", "energy_meV_per_magnetic_atom": -11.8}, {"order": "spins opposed in none of the Ce–Ce pairs at 3.59 Å, half at 3.80 Å, half at 5.34 Å and all at 5.58 Å", "energy_meV_per_magnetic_atom": -10.6}, {"order": "spins opposed in all of the Ce–Ce pairs at 3.59 Å, none at 3.80 Å, all at 5.34 Å and none at 5.58 Å", "energy_meV_per_magnetic_atom": -7.1}, {"order": "spins opposed in none of the Ce–Ce pairs at 3.59 Å, half at 3.80 Å, all at 5.34 Å and none at 5.58 Å", "energy_meV_per_magnetic_atom": -5.2}, {"order": "parallel spins", "energy_meV_per_magnetic_atom": 0}]}, "ground_state": {"method": "r²SCAN", "program": "dft", "energy_above_hull_meV_per_atom": 2}, "notes_on_the_results": {"notes": ["By their coarse meshes of k-points, the list's energies can be several meV off.", "Spins are opposed in all of the Ce–Ce pairs at 3.59 Å and in half at 3.80 Å. The pairs that N bridges at over 140° are Ce–N–Ce at 5.33 Å (180°) and 5.57 Å (167°), all parallel.", "This is the lowest state found from 13 collinear starts. The list's distances and energies, per Ce, are from rougher runs with fewer k-points, on the structure relaxed from parallel spins. With the two compared states relaxed and with the full k-points, this state lies 15.5 meV per Ce below parallel spins. The list leaves out further states, from −3.9 up."]}}